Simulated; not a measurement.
{"formula": "FePd6In", "space_group": "P4/mmm", "property": "orbital make-up of the electronic states", "method": {"name": "r²SCAN, with Löwdin's projections of the states", "program": "our DFT code", "known_error": "In our tests on 61 crystals, our DFT code and VASP agreed within 0.05 eV on a centre and 1 point on a share nine times in ten, but another choice of orbitals often changes a share by 10 to 60% of itself, and typically moves a centre by 0.1 eV, or by 0.3 for an early metal's d and 0.7 for a metal's p."}, "notes": ["Our DFT code projects the states on free atoms' orbitals, made orthogonal by Löwdin's method, and our own script averages over energy, so counts and shares are approximate.", "A shell's centre is the mean energy of the middle 80% of its filled states, over all its element's atoms, and its marks are the means around their 10% and 90% points. Its count includes its share of the bonds, so a formally empty shell has one too.", "Energies are from the Fermi level, and states are counted down to −12 eV, or −17 for In 5s and In 5p. A shell may have gaps between its marks, so its centre is a mean and needn't be a level. Weight in a distant band can pull a mark far out, and the centre too.", "Densities of states are of both spins, and are converged to about 5%, except beside narrow peaks and in dips. Those at the Fermi level are averaged over about 0.1 eV, so beside a steep edge they take in its tail.", "The rest of the states lies in shells that aren't named, such as most elements' outer s, or in no orbital, as between the atoms. Most metals' empty p shells aren't projected on, so their neighbours' counts and shares take in part of that weight.", "These states are calculated without spin–orbit coupling, which would split In 5p.", "The remaining notes are on the crystal's structure and ground state.", "r²SCAN puts the magnetic metals Cr, Fe and Co too low in energy beside many of their compounds, so one that has been made can seem unstable, most of all where that element is among its competing phases.", "r²SCAN can give a metal moments that are too large, or that the real one lacks, and can choose the wrong order."], "structure": {"cell": {"a": 3.943, "c": 7.812}, "sites": [["Fe", "1a", 0, 0, 0], ["Pd", "1c", 0.5, 0.5, 0], ["Pd", "1d", 0.5, 0.5, 0.5], ["Pd", "4i", 0, 0.5, 0.238], ["In", "1b", 0, 0, 0.5]], "relaxed_in": "r²SCAN", "starting_structure": "a calculated one from the Alexandria database"}, "values": {"filled_shells": {"Fe 3d": {"electrons_per_atom": 6.3, "centre_eV": -4.08, "lower_mark_eV": -5.4, "upper_mark_eV": -1.3}, "Pd 4d": {"electrons_per_atom": 9.3, "centre_eV": -2.73, "lower_mark_eV": -4.7, "upper_mark_eV": -0.9}, "In 5s": {"electrons_per_atom": 1.1, "centre_eV": -5.99, "lower_mark_eV": -8.0, "upper_mark_eV": -0.8}, "In 5p": {"electrons_per_atom": 1.9, "centre_eV": -3.7, "lower_mark_eV": -5.9, "upper_mark_eV": -1.1}}, "states_at_the_fermi_level_per_eV_per_atom": 0.58, "mean_states_per_eV_per_atom_in_ranges_from_the_fermi_level": {"−1.5 to 0 eV": 1.19, "−0.3 to 0 eV": 0.81, "0 to 0.3 eV": 0.46, "0 to 1.5 eV": 0.57}, "shares_at_the_fermi_level_percent": {"Pd 4d": 71, "Fe 3d": 8, "In 5p": 3, "In 5s": 2, "the rest": 15}, "states_at_the_fermi_level_per_eV_per_atom_of_its_element": {"Fe 3d": 0.38, "Pd 4d": 0.55, "In 5s": 0.12, "In 5p": 0.16}}, "ground_state": {"method": "r²SCAN", "program": "our DFT code", "energy_above_hull_meV_per_atom": 17, "magnetic_order": "ferromagnetic"}, "notes_on_the_results": {"notes": ["Within 1.5 eV of the Fermi level the density of states, per eV and atom and averaged over about 0.1 eV, is highest (2.12) at the lower end of that range. Within 1.5 eV of the Fermi level it is lowest (0.33) at the upper end of that range."]}, "run_times": {"this_property": ["Our DFT code, r²SCAN single point with density of states (8 atoms, 405 k-points, 2,601-point k-mesh for the density of states, spin-polarised): 30 s on 16 vCPUs (Intel Xeon)."]}}